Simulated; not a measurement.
{"formula": "LiNi2Sn", "space_group": "Fm-3m", "property": "relaxed structure and formation energy", "method": {"name": "r²SCAN", "program": "dft", "known_error": "On alloys and other crystals with few anions or none in our tests, it missed measured formation enthalpies by 0.05 eV per atom and volumes by 1.5% on average. Its competing phases and elements may have used one too. Put on one zero, their energies agreed within 0.13 meV per atom in nine of ten, but about one magnetic run in fifty ended in another state."}, "notes": ["A learned potential took the relaxation's first steps, and DFT finished it. No distortion of lower symmetry was looked for, except any that an order of spins or orbitals brings, so the crystal may be unstable against one.", "The values with spin–orbit coupling rest on a further run, with no atom moved. All the others leave it out.", "The hull is built from a list of measured and predicted phases of these elements, in the same method. Most of those were relaxed by a learned potential and then loosely by DFT, which in a few left the potential's cell as it was.", "In our tests the cohesive energies of 22 transition metals missed by 0.4 eV per atom on average, and a compound carries its elements' errors in proportion.", "The states at the Fermi level are averaged over about 0.1 eV.", "The formation energy is relative to bcc Li, ferromagnetic fcc Ni and grey Sn.", "Our list of phases has no other structure of this formula, so none was compared.", "r²SCAN puts grey tin, the reference for Sn, about 0.1 eV per atom too far below white tin, the metal (against the real difference in Mehl et al., arXiv:2010.07168). So a metal's formation energy can be about 0.1 eV too high for each Sn atom, as our fit to measured intermetallics also finds, with a wide scatter. That changes its energy above the hull only where elemental Sn is a competing phase."], "values": {"formation_energy_eV_per_atom": -0.222, "energy_above_hull_meV_per_atom": 20, "cohesive_energy_eV_per_atom": 3.76, "band_gap_eV": 0.0, "states_at_fermi_level_per_eV_per_atom": 0.57, "unenhanced_sommerfeld_coefficient_mJ_per_K2_per_mol_of_atoms": 1.35, "density_g_per_cm3": 7.69, "volume_Å3_per_atom": 13.11, "magnetic_order": "none", "formation_energy_with_spin_orbit_eV_per_atom": -0.221, "band_gap_with_spin_orbit_eV": 0.0, "states_at_fermi_level_with_spin_orbit_per_eV_per_atom": 0.57, "dimensions_of_bonding": 3, "is_polar": false, "nearest_neighbours_Å": {"Li–Ni": 2.57, "Ni–Sn": 2.57}, "neighbours": {"Li": "8 Ni at 2.57 Å and 6 Sn at 2.97 Å", "Ni": "4 Sn at 2.57 Å, 4 Li at 2.57 Å and 6 Ni at 2.97 Å", "Sn": "8 Ni at 2.57 Å and 6 Li at 2.97 Å"}, "lowest_mixture_of_other_formulas": [{"formula": "Li3Ni2Sn2", "space_group": "R-3m", "share_of_atoms": 0.583, "formation_energy_eV_per_atom": -0.337, "structure_is_from": "Alexandria"}, {"formula": "Ni3Sn2", "space_group": "Pnma", "share_of_atoms": 0.208, "formation_energy_eV_per_atom": -0.215, "structure_is_from": "the Materials Project"}, {"formula": "Ni", "share_of_atoms": 0.208}], "energy_above_that_mixture_meV_per_atom": 20}, "measured": ["Measured at an unlisted temperature: a = 5.963 Å (Zeitschrift für Naturforschung B 26, 62, 1971; COD 7222889). The relaxed volume is 1.1% smaller.", "Measured: volume 13.25 Å³/atom (diffraction)."], "structure": {"cell": {"a": 5.942}, "sites": [["Li", "4a", 0, 0, 0], ["Ni", "8c", 0.25, 0.25, 0.25], ["Sn", "4b", 0.5, 0.5, 0.5]], "relaxed_in": "r²SCAN", "before_relaxation": {"source": "a measured one from the Crystallography Open Database", "space_group": "Fm-3m", "cell": {"a": 5.963}, "sites": [["Li", "4a", 0, 0, 0], ["Ni", "8c", 0.25, 0.25, 0.25], ["Sn", "4b", 0.5, 0.5, 0.5]]}}, "notes_on_the_results": {"notes": ["The relaxed crystal is itself among the listed phases, one from the Materials Project, and the Materials Project or the COD lists a sample in its space group.", "No lower state came from starting with parallel or opposed spins."]}, "run_times": {"relaxation_and_ground_state": ["r²SCAN single point, 11 runs: from 5 s (4 atoms, 9×9×9 k-mesh, light settings) to 12 s (8 atoms, 432 k-points, spin-polarised, light settings) on 4 vCPUs (AMD EPYC), summing to 90 s.", "r²SCAN relaxation, 2 runs (4 atoms): 8 s (9×9×9 k-mesh, 6 steps) and 13 s (16×16×16 k-mesh, 5 steps) on 4 vCPUs (AMD EPYC).", "r²SCAN single point with band energies (4 atoms, 1,024 k-points, bands at 145 k-points): 7 s on 4 vCPUs (AMD EPYC).", "r²SCAN single point with density of states (4 atoms, 14×14×14 k-mesh): 9 s on 4 vCPUs (AMD EPYC).", "r²SCAN+SOC single point with density of states (4 atoms, 14×14×14 k-mesh): 10 s on 16 vCPUs (AMD EPYC).", "Together these used 11 vCPU-minutes."]}}